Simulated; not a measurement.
{"film": "amorphous Ga–Zn oxide (Ga:Zn = 2:1)", "defect": "one added H", "method": "Plane-wave PAW DFT in VASP 6.6.1, with the potentials In_d, Ga_d_GW, Zn, O and H, at 450 eV, in a periodic amorphous cell of about 72 metal atoms, made self-consistent at the one k-point (¼, ¼, ¼). Each run begins with a rough one in PBEsol, which in a charged cell gives a BRMIX warning, as it starts from neutral atoms. Every run is a single point at a structure that r²SCAN relaxed in our DFT code, in a cell that a learned potential had quenched. A defect's structure is a minimum from a search about one site. It needn't be the lowest there, nor its charge the stable one. The cell has one defect for about 100 O, and a uniform background cancels any charge. Its O are matched to the perfect film's by the least movement, which also names any vacant site, and a distance from the defect is from the nearest of that site and its H. r²SCAN and LAK are meta-GGAs, and HSE06 is a screened hybrid. A shift is a core electron's binding energy, as XPS sees it, less its element's mean in the perfect cell. An initial-state shift has no hole, and is that of the depth of r²SCAN's 1s level, for the metals too. A shift with the hole comes from the cost in total energy of taking an electron from one atom's O 1s, In 3d, Ga 2p or Zn 2p shell and out of the cell, while the valence electrons relax, without spin, and the atoms and the other core electrons are held. That cost less the 1s level's depth is set against its mean over eight O, or two atoms of that metal, drawn at random from the perfect cell, and the difference is added to the initial-state shift. A defect's cell is aligned with the perfect one on the levels of the half of the atoms that lie furthest from the defect. The atoms described are any hydroxyl's O, the nearest metal to any H on metal and, where electrons are trapped, the nearby metal or pair of metals whose spheres gain most s electrons in r²SCAN. Beside an H, those must also match the metals that hold the electrons in our DFT code. If that leaves no O or no metal, the most changed one is added, which is that within 4 Å whose 1s level the defect moves most, up or down. In, Ga and Zn count as bonded to O within 2.65, 2.35 and 2.5 Å, and to H within 2.45, 2.2 and 2.25, and H to O within 1.3.", "film's_making": "The film is modelled by 8 cubic, periodic and stoichiometric cells of 168 atoms, with no surface and no hydrogen of their own. A learned potential cooled each from a melt, at 10 K/ps from 1,900 to 700 K, at no pressure. r²SCAN relaxed the cells to zero pressure, though a cube keeps a shear stress of about 1 GPa, and aged them: it put a vacancy (neutral, and +2) or a proton at each O, or a hydride beside each metal atom, relaxed, undid that and relaxed again, and kept any form that was over 0.04 eV lower with no O–O or metal–metal bond. A wider search can still find lower ones. A sputtered or ALD film isn't made so, and its structure may differ.", "known_errors": "An initial-state shift can have the wrong sign beside a defect: in our first 450 or so defects, r²SCAN's hole added 0.4 to 1.0 eV at a hydroxyl, and took 0.3 to 1.0 eV from a metal with trapped electrons, 0.2 ± 0.1 from a hydride's metal and 0.1 ± 0.2 from an O beside a vacancy. Beside a charged defect that was alone, with no free carriers, the shifts would be roughly 0.2 eV higher for each positive charge and lower for each negative one, which can be 100% of them, and that isn't added. The few drawn atoms leave the zero of the shifts with a hole unsure by about 0.04 eV, or 8% of a shift of 0.5 eV. In five defects' cells, a cutoff of 600 eV or four k-points moved r²SCAN's shifts by at most 0.01 eV, or 2% of their mean size. Between gases, such shifts were within about 5% of those of PySCF with all electrons, though each metal had only two or three gases. No larger cell was tried, and no second code has repeated a film.", "lab_check": "Against hydroxyls' measured O 1s shifts in eight crystalline hydroxides and oxyhydroxides, r²SCAN's were 14% (0.16 eV) off on average, mostly too small, which passes our bar of 25%. LAK's and HSE06's were 12% off. In amorphous InGaZnO₄, ZnGa₂O₄ and ZnAl₂O₄, seven separations of O 1s from a metal's line, less the same in that metal's own oxide, were 92% (0.23 eV) off in r²SCAN, which misses that bar, though the sources themselves scatter by 0.1 to 0.3 eV. The shifts of metal–metal bonds in GaSe and InSe had the right sign and were 33% too small, but are too few for a test. No shift at a vacancy or a hydride was checked.", "series": "XPS shifts: added H atoms in amorphous Ga–Zn oxide (Ga:Zn = 2:1)", "cell": {"name": "cell 3, site 167", "atoms_with_no_defect": "Ga48 Zn24 O96", "side_Å": 12.69, "film's_density_g/cm³": 5.08}, "charge": "+1", "hydrogen_is": "a hydroxyl", "atoms_within_4_Å_of_the_defect_or_described_below,_by_their_numbers_in_this_cell,_xyz_in_Å": "H 168: 0.00 0.00 0.00; O 155: 0.20 -0.88 -0.40; O 162: -0.41 1.48 0.50; Ga 22: 0.40 -0.78 -2.27; O 121: 0.22 1.11 -2.27; Zn 61: 0.86 -2.29 0.69; Zn 68: 1.03 2.28 -0.82; O 97: 2.46 0.93 -0.30; Ga 18: -2.14 1.26 1.00; O 86: -2.84 -0.46 0.84; Ga 14: 0.48 2.27 1.90; Ga 26: 2.78 0.22 1.35; O 167: 1.70 1.06 2.59; O 99: 2.51 -1.57 1.72; O 134: 0.35 -2.68 -2.29; O 84: -0.79 -3.24 1.31; O 126: -2.06 0.87 2.82; Ga 32: 3.23 0.24 -1.82; O 75: 2.20 -0.75 -2.95; O 120: 1.39 3.46 0.83", "about_this_form": ["The film doesn't go back once this defect is undone, so its changes include a lasting rearrangement."], "atoms": [{"line": "O 1s of atom 155", "is": "a hydroxyl's O", "neighbours_(and_how_many_O_each_metal_has)": "Ga at 1.88 Å (5 O), Zn at 1.90 Å (4 O); H at 0.989 Å", "from_the_defect_Å": 0.99, "in_the_perfect_film": "Ga at 1.80 Å (4 O), Zn at 1.91 Å (4 O), Ga at 1.99 Å (5 O)", "moved_from_there_Å": 0.91, "initial-state_shift_in_r²SCAN_eV": -0.17, "of_which_the_change_from_the_perfect_film_eV": 0.4, "shift_with_the_hole_eV": {"r²SCAN": 0.41, "LAK": 0.49, "HSE06": 0.38}}, {"line": "Zn 2p of atom 68", "is": "the most changed metal within 4 Å", "neighbours": "O at 2.03, 2.03, 2.05, 2.06 and 2.11 Å; nearest metal Ga at 2.77 Å", "from_the_defect_Å": 2.63, "in_the_perfect_film": "O at 1.91, 1.95, 1.96 and 2.09 Å; nearest metal Ga at 2.72 Å", "moved_from_there_Å": 0.33, "initial-state_shift_in_r²SCAN_eV": -0.32, "of_which_the_change_from_the_perfect_film_eV": -0.49, "shift_with_the_hole_eV": {"r²SCAN": -0.29, "LAK": -0.31, "HSE06": -0.3}}], "other_atoms_within_4_Å": {"columns": "the atom (and its neighbours), its distance from the defect in Å, its initial-state shift in r²SCAN, and the change in that from the perfect film, in eV", "rows": ["O 162 (Ga2Zn) 1.62 -0.27 0.02", "Ga 22 (5 O, was 4 O) 2.43 -0.34 -0.28", "O 121 (Ga2Zn, was Ga3) 2.54 -0.90 -1.11", "Zn 61 (4 O) 2.54 0.08 0.42", "O 97 (Ga2Zn) 2.64 -0.04 0.17", "Ga 18 (4 O) 2.68 -0.33 -0.11", "O 86 (Ga3) 3.00 0.06 -0.01", "Ga 14 (4 O) 3.00 -0.20 -0.07", "Ga 26 (4 O, was 5 O) 3.10 0.13 0.32", "O 167 (Ga3) 3.27 0.59 0.34", "O 99 (Ga2Zn) 3.42 0.38 0.76", "O 134 (Ga2Zn) 3.54 -0.90 -0.80", "O 84 (Zn4, was Zn3) 3.58 -0.29 0.80", "O 126 (Ga3) 3.60 -0.71 -0.20", "Ga 32 (4 O) 3.72 -0.20 -0.09", "O 75 (Ga3) 3.76 0.01 -0.46", "O 120 (Ga2Zn) 3.82 -0.30 -0.03"]}, "initial-state_shifts_in_r²SCAN_of_the_cell's_95_O_other_than_a_hydroxyl's": {"mean_change_from_the_perfect_film_of_the_11_within_4_Å_eV": -0.05, "greatest_eV": {"here": 1.04, "at_the_same_sites_in_the_perfect_film": 1.07}, "number_over_+0.8_eV": {"here": 3, "at_the_same_sites_in_the_perfect_film": 4}}, "rough_addition_to_the_shifts_beside_the_defect_if_it_were_alone,_with_no_background_or_free_carriers,_as_a_point_charge_in_the_film's_calculated_static_permittivity_eV": 0.25, "mean_seconds_for_one_hole_on_16_vCPUs,_with_the_last_two_starting_from_r²SCAN's_orbitals": {"the start in PBEsol": 206, "r²SCAN": 256, "LAK": 271, "HSE06": 2280}, "run_times": ["r²SCAN ground state, with core levels and field gradients, in VASP, 2 runs (168 to 169 atoms): 660 to 702 s each on 16 vCPUs (AMD EPYC, Intel Xeon).", "single points with a core hole in r²SCAN, then LAK, then HSE06, in VASP, 2 runs (169 atoms): 2,343 to 3,684 s each on 16 vCPUs (AMD EPYC, Intel Xeon).", "LAK ground state, with core levels and field gradients, in VASP (169 atoms): 1,061 s on 16 vCPUs (AMD EPYC).", "HSE06 ground state, with core levels and field gradients, in VASP (169 atoms): 3,132 s on 16 vCPUs (AMD EPYC)."]}